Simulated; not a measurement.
{"subject": "Segregation of P in place of Cu to the (211) twin boundary of CuAl2 (θ phase)", "series": ["Guests in place of Cu at the (211) twin boundary of CuAl2 (θ phase), in which the guest changes", "P in place of Cu at the grain boundaries of CuAl2 (θ phase), in which the boundary changes"], "method": "Plane-wave PAW r²SCAN, at a cutoff of 450 eV, with no spin–orbit coupling, zero-point energy or entropy. The periodic cell has 144 sites and one guest for every 0.74 nm² of the boundary, 8.4 Å from its images. Its size is fixed, and its second boundary, whose atoms are held, is 14.1 Å away. The learned potential PET-MAD proposed forms at the boundary from 43 starts. r²SCAN relaxed 7 of those forms, mostly the likeliest to be lowest. The perfect crystal, in a cell of 96 sites, was searched likewise. Throughout, the perfect crystal included, the guest replaces one Cu atom. It may prefer another sort of site, which isn't compared here. A guest beside a vacancy wasn't tried, and a large one may lie lower there. Relaxations ran to 0.015 eV/Å, looser than the program's default, on 5 k-points with a Gaussian smearing of 0.25 eV. Each energy is a single point on 27 k-points, at a smearing of 0.15 eV, with a search for lower electronic states, extrapolated to no smearing. In those the program solves a few k-points and interpolates to the rest, which isn't its default, and the search's trials take a coarser mesh. The other cells' meshes are about as dense. The other methods are such single points on r²SCAN's lowest structures, scaled to their own volume of CuAl2: PBEsol (360 eV, lengths × 1.0011) and RPBE (360 eV, lengths × 1.0199). Neighbours are an element's atoms up to 1.25 times as far as its nearest. A Bader charge is left out where the program warned that the basins are ill-defined. A segregation energy is a form's energy less that of the guest's lowest form in the perfect crystal, so a negative one means that the boundary binds it. Whether the guest would dissolve or precipitate isn't tested.", "known_errors": "In our tests on 6 cases in conducting compounds, twice the area moved the lowest segregation energy by 0.03 eV on average (3% of the mean size, and at most 0.05 eV), and the change in the work of separation by 0.02 eV on average (2% of the mean size, and at most 0.03 eV). Harder searches on other potentials found a form over 0.05 eV lower, in the bulk or at the boundary, in 1 of 20 random cases, and on the faces in 1 of 20. The wider cells were of NiAl, RuAl and TiN, the searches were in those, ZrN and TaN, and neither had a silicide or an antisite.", "lab_check": "Too few measurements could be compared to pass or fail our segregation energies in conducting compounds. Against the only one, a loosely measured free energy in NiAl, r²SCAN bound the guest too strongly, by 438% of the measured size.", "clean_boundary": {"method": "r²SCAN", "crystal": "θ phase", "disorientation_deg": 68.16, "energy_J_m2": 0.283, "excess_volume_A": -0.0, "work_of_separation_J_m2": 2.2, "roomiest_hole_radius_A": 2.11, "roomiest_hole_radius_in_the_bulk_A": 1.85, "repeat_in_coincidence_cells": 1, "found_by": "A search of 873 trials on interatomic potentials, ranked by the learned PET-MAD, varied the grains' slide, the boundary's number of atoms and its repeat, at the crystal's composition. r²SCAN relaxed the lowest candidates, and this is the lowest of those that ended soundly, or the simplest that ties with it."}, "in_the_perfect_crystal": [{"form": "in place of Cu", "r²SCAN": {"site_without_the_guest": {"neighbours": "2 Cu at a mean 2.40 Å and 8 Al at a mean 2.56 Å", "Voronoi_volume_A3": 12.1}, "guest_to_neighbours_A": {"Cu": [2.37, 2.37], "Al": [2.65, 2.65, 2.65, 2.65, 2.65, 2.65, 2.65, 2.66]}, "guest_Voronoi_volume_A3": 13.2, "largest_move_of_the_host_A": 0.1, "guest_Bader_charge_e": -2.15}}], "at_the_boundary": [{"form": "in place of Cu, 0.7 Å from the plane", "such_places_per_nm2": 2.71, "r²SCAN": {"site_without_the_guest": {"neighbours": "3 Cu at a mean 2.42 Å and 8 Al at a mean 2.67 Å", "Voronoi_volume_A3": 12.7}, "guest_to_neighbours_A": {"Cu": [2.32, 2.42, 2.43], "Al": [2.52, 2.56, 2.62, 2.64, 2.71, 3.01, 3.08]}, "guest_Voronoi_volume_A3": 13.4, "largest_move_of_the_host_A": 0.26, "guest_Bader_charge_e": -1.77, "segregation_energy_eV": -0.21}}, {"form": "in place of Cu, 0.5 Å from the plane", "such_places_per_nm2": 2.71, "r²SCAN": {"site_without_the_guest": {"neighbours": "2 Cu at a mean 2.49 Å and 8 Al at a mean 2.55 Å", "Voronoi_volume_A3": 12.4}, "guest_to_neighbours_A": {"Cu": [2.44, 2.52], "Al": [2.49, 2.57, 2.58, 2.6, 2.64, 2.65, 2.71]}, "guest_Voronoi_volume_A3": 13.8, "largest_move_of_the_host_A": 0.36, "guest_Bader_charge_e": -2.14, "segregation_energy_eV": -0.15}}, {"form": "in place of Cu, 1.7 Å from the plane (the tightest site)", "such_places_per_nm2": 2.71, "r²SCAN": {"site_without_the_guest": {"neighbours": "3 Cu at a mean 2.48 Å and 7 Al at a mean 2.52 Å", "Voronoi_volume_A3": 11.9}, "guest_to_neighbours_A": {"Cu": [2.4, 2.41, 2.56], "Al": [2.53, 2.54, 2.55, 2.6, 2.61, 2.69, 2.95]}, "guest_Voronoi_volume_A3": 13.0, "largest_move_of_the_host_A": 0.3, "segregation_energy_eV": -0.05}}, {"form": "in place of Cu, 1.8 Å from the plane (the roomiest site)", "such_places_per_nm2": 2.71, "r²SCAN": {"site_without_the_guest": {"neighbours": "2 Cu at a mean 2.42 Å and 8 Al at a mean 2.58 Å", "Voronoi_volume_A3": 12.7}, "guest_off_that_site_A": 0.32, "guest_to_neighbours_A": {"Cu": [2.29, 2.45], "Al": [2.48, 2.52, 2.56, 2.65, 2.65, 2.7, 2.78]}, "guest_Voronoi_volume_A3": 13.5, "largest_move_of_the_host_A": 0.23, "segregation_energy_eV": 0.0}}, {"form": "in place of Cu, 2.8 Å from the plane", "such_places_per_nm2": 2.71, "r²SCAN": {"site_without_the_guest": {"neighbours": "2 Cu at a mean 2.40 Å and 8 Al at a mean 2.55 Å", "Voronoi_volume_A3": 12.0}, "guest_off_that_site_A": 0.33, "guest_to_neighbours_A": {"Cu": [2.32, 2.34], "Al": [2.48, 2.54, 2.55, 2.63, 2.65, 2.66, 2.77, 3.04]}, "guest_Voronoi_volume_A3": 13.0, "largest_move_of_the_host_A": 0.24, "segregation_energy_eV": 0.32}}, {"form": "in place of Cu, 3.1 Å from the plane", "such_places_per_nm2": 2.71, "r²SCAN": {"site_without_the_guest": {"neighbours": "2 Cu at a mean 2.44 Å and 8 Al at a mean 2.53 Å", "Voronoi_volume_A3": 11.9}, "guest_to_neighbours_A": {"Cu": [2.38, 2.41], "Al": [2.53, 2.54, 2.56, 2.58, 2.6, 2.66, 2.68, 2.88]}, "guest_Voronoi_volume_A3": 12.9, "largest_move_of_the_host_A": 0.2, "segregation_energy_eV": 0.4}}], "lowest_form": {"segregation_energy_eV": {"r²SCAN": -0.21, "PBEsol": -0.2, "RPBE": -0.21}, "agreement": "The methods agree on the sign. In r²SCAN, PBEsol and RPBE the boundary binds the guest. They span 0.01 eV, or 5% of the largest."}, "cohesion": {"method": "The cell is parted at the weakest cut that was found for the clean boundary (others may be as weak) by 13 Å of vacuum, with a dipole correction, and relaxed. The change in the work of separation is the guest's energy on the faces less that in its lowest form at the boundary (Rice and Wang's measure), so a positive one strengthens it and a negative one embrittles it. This is ideal brittle parting, with no plasticity, and it matters only as far as the guest gathers there. r²SCAN relaxed 4 of the potential's forms on the faces.", "lab_check": "Too few measurements could be compared to pass or fail our changes to cohesion in conducting compounds. r²SCAN had the right sign for 0 of 2 guests that mechanical tests find to strengthen NiAl's boundaries, or for 2 of 2 with the guest left where the cut finds it. No other compound was checked.", "with_the_guest_in_its_lowest_form_on_or_just_under_either_face": {"form": "1.0 Å beyond the outermost plane of a face that ends in Al and Cu, with one Cu site left empty 2.9 Å away", "r²SCAN": {"site_without_the_guest": {"neighbours": "5 Al at a mean 2.48 Å and 1 Cu at a mean 2.40 Å"}, "guest_off_that_site_A": 2.9, "guest_to_neighbours_A": {"Al": [2.32, 2.38], "Cu": [2.37, 2.41]}, "largest_move_of_the_host_A": 0.62, "guest_Bader_charge_e": -1.52, "change_in_work_function_eV": 0.31, "segregation_energy_eV": -1.89}, "change_in_work_of_separation_eV_per_guest": {"r²SCAN": -1.68, "PBEsol": -1.25, "RPBE": -1.31}, "at_this_coverage": {"r²SCAN": {"J_m2": -0.36, "percent_of_the_clean_work": -16.6}}, "agreement": "The methods agree on the sign. In r²SCAN, PBEsol and RPBE it lowers the work of separation of the boundary. They span 0.43 eV, or 26% of the largest."}, "with_the_guest_left_where_that_cut_finds_it": {"form": "in place of Cu, in the outermost plane of a face that ends in Al and Cu", "r²SCAN": {"site_without_the_guest": {"neighbours": "5 Al at a mean 2.48 Å and 1 Cu at a mean 2.40 Å"}, "guest_to_neighbours_A": {"Cu": [2.39], "Al": [2.46, 2.57, 2.57, 2.6, 2.65]}, "largest_move_of_the_host_A": 0.14, "guest_Bader_charge_e": -1.99, "change_in_work_function_eV": 0.03, "segregation_energy_eV": -1.69}, "change_in_work_of_separation_eV_per_guest": {"r²SCAN": -1.47, "PBEsol": -1.26, "RPBE": -1.18}, "at_this_coverage": {"r²SCAN": {"J_m2": -0.32, "percent_of_the_clean_work": -14.5}}, "agreement": "The methods agree on the sign. In r²SCAN, PBEsol and RPBE it lowers the work of this parting, which isn't the easiest. They span 0.29 eV, or 20% of the largest."}}, "structure": {"about": "The lowest form at the boundary, relaxed in r²SCAN, in Å, from the guest outwards. The boundary is normal to z.", "cell": [[6.84, -4.802, 0.0], [1.689, 9.603, 0.0], [0.0, 0.0, 28.107]], "atoms": "P 0.00 0.00 0.00; Cu 1.61 -1.32 1.03; Cu 0.01 -0.17 -2.41; Cu -1.52 1.42 -1.25; Al -2.33 0.26 0.92; Al -0.86 -2.32 0.66; Al 0.14 0.17 2.61; Al 0.06 2.56 0.64; Al 2.48 1.01 0.42; Al 2.44 -0.62 -1.65; Al 0.81 2.22 -1.99; Al -2.34 -0.95 -2.02; Al 0.00 -2.75 -1.94; Al -2.89 2.92 0.22; Al 1.54 -3.78 0.50; Cu -2.25 0.42 3.43; Al 0.74 -2.54 3.20; Al -3.74 -1.86 0.16; Al -2.27 -2.04 2.86; Al -1.43 2.74 2.83; Al 3.07 -0.41 2.89; Al 1.63 2.29 3.18; Cu 1.49 -1.69 -3.60; Cu -2.37 -3.33 -1.30; Al -1.50 1.35 -3.82; Cu 2.46 3.43 0.98; Al -1.44 3.90 -1.84; Al 1.49 0.78 -4.30; Al 3.85 1.64 -2.24; Cu -0.75 -4.71 -0.14; Cu 3.06 -2.90 2.26; Cu -0.75 -1.05 4.63; Al -0.83 -1.29 -4.60; Cu 3.94 1.90 2.22; Al 2.96 -3.31 -2.19; Al -0.73 -4.69 2.44; Cu 2.33 3.13 -3.68; Al -1.39 5.11 0.87; Al 1.61 -0.20 5.14; Cu 0.79 4.67 -2.61; Al -0.75 1.43 5.25; Al -2.35 -3.38 -3.88; Al -3.86 -0.81 -4.21; Al -0.03 3.47 -4.61; Al 1.36 -5.42 -1.57; Cu 0.11 3.76 4.58; Al 0.65 -4.00 -4.36; Cu 0.76 -2.52 5.76; Cu 3.83 1.65 -4.79; Al 2.22 -5.23 2.90; Cu -1.40 5.22 3.40; Al 3.09 -2.84 4.80; Cu 1.60 2.28 5.75; Al -3.10 -0.74 5.55; Cu -2.34 0.21 -5.97; Al -1.59 -3.38 5.23; Cu 3.01 -3.13 -4.76; Al -2.97 3.98 -4.15; Al 3.94 1.94 4.79; Al 1.49 -1.62 -6.17; Al -0.01 1.04 -6.51; Al 0.76 -4.99 5.12; Al -2.24 4.07 5.53; Al -0.73 -0.97 7.16; Cu -0.84 -1.27 -7.15; Al 2.35 3.19 -6.21; Al -2.36 2.67 -6.60; Al 2.98 0.51 -6.92; Al -0.86 -3.75 -6.54; Cu 3.11 0.81 6.92; Al -3.19 -2.13 -6.61; Cu -1.51 5.00 -5.97; Cu -0.01 3.52 -7.14; Al -2.24 1.66 7.48; Al 0.76 1.16 7.88; Al 2.27 -1.52 7.54; Al 0.11 3.83 7.14; Cu 2.26 -4.00 6.92; Al 2.15 -4.28 -6.92; Al -3.08 -3.14 7.47; Cu -3.08 -0.67 8.09; Al -0.09 -3.65 7.89; Cu 1.49 2.05 -8.32; Cu 0.66 -2.75 -8.32; Al -2.34 0.26 -8.53; Al 0.65 -0.28 -8.95; Cu -2.23 4.14 8.09; Al 3.00 -1.90 -8.83; Al -0.85 2.38 -9.27; Cu -1.59 -2.11 9.29; Cu -0.74 2.69 9.29; Al -1.69 -2.42 -9.26; Al 0.75 -1.23 9.73; Al 1.43 -6.32 7.53; Cu 2.99 0.57 -9.47; Al 3.11 0.86 9.45; Al -1.50 5.06 -8.53; Al -1.62 0.37 9.94; Al -0.19 -5.08 -8.94; Al 1.60 3.57 9.73; Al 2.26 -3.94 9.45; Cu 0.76 1.25 10.44; Cu 2.15 -4.23 -9.48; Cu -0.08 -3.55 10.44; Al -3.07 2.96 10.21; Al -3.92 -1.84 10.21; Cu -3.18 -0.89 -10.64; Al 1.49 2.07 -10.87; Al -0.84 -0.04 -11.17; Al -0.77 5.17 9.94; Al 0.65 -2.73 -10.87; Al 2.15 -6.70 -8.83; Cu -2.34 3.91 -10.64; Cu 2.28 -0.30 11.49; Al -3.14 1.58 -11.20; Al 2.15 -0.59 -11.61; Cu -0.82 2.45 -11.82; Al -1.56 -1.97 11.88; Al 0.01 4.76 -11.17; Cu -1.66 -2.35 -11.82; Al -0.72 2.83 11.88; Al 1.41 -2.56 12.16; Al 0.03 0.18 12.51; Al 2.25 2.24 12.16; Al -3.17 0.44 12.21; Cu 1.44 -5.11 11.49; Al 1.31 -5.39 -11.61; Al -2.30 6.38 -11.20; Cu 0.64 0.90 -13.06; Al -0.81 -4.62 12.51; Cu -3.06 2.86 12.78; Al -2.32 5.24 12.21; Cu -3.90 -1.94 12.78; Al -3.19 -0.77 -13.17; Cu -0.20 -3.90 -13.06; Al -0.16 -1.46 -13.56; Al 3.08 1.79 -13.38; Al 2.23 -3.02 -13.38; Al -2.34 4.03 -13.17; Al 0.68 3.34 -13.56; Al -1.69 1.40 -13.86; Cu 2.16 -0.57 13.94; Al -2.53 -3.40 -13.86; Cu 1.32 -5.37 13.94"}, "run_times": ["relaxations with the learned potential PET-MAD, which propose the guest's sites, 3 runs (96 to 144 atoms): 83 to 269 s each on 16 vCPUs (AMD EPYC 9755, Intel Xeon).", "r²SCAN relaxation, 16 runs (96 to 144 atoms): 80 to 430 s each on 8 vCPUs (AMD EPYC, Intel Xeon).", "r²SCAN single point, with a search for lower electronic states, in the DFT code, 2 runs (96 atoms): 375 to 403 s each on 8 vCPUs (AMD EPYC).", "PBEsol stresses of the perfect crystal, for its lattice, in the DFT code (6 atoms): 51 s on 16 vCPUs (AMD EPYC).", "PBEsol single point, with a search for lower electronic states, in the DFT code, 2 runs (96 atoms): 158 to 162 s each on 8 vCPUs (AMD EPYC).", "RPBE stresses of the perfect crystal, for its lattice, in the DFT code (6 atoms): 49 s on 16 vCPUs (AMD EPYC).", "RPBE single point, with a search for lower electronic states, in the DFT code, 2 runs (96 atoms): 138 to 191 s each on 8 vCPUs (AMD EPYC).", "r²SCAN single point, with a search for lower electronic states, in the DFT code, 2 runs (144 atoms): 36 to 55 s each on one H100.", "r²SCAN single point, with a search for lower electronic states, in the DFT code, 7 runs (144 atoms): 350 to 1,037 s each on 16 vCPUs (AMD EPYC, Intel Xeon).", "PBEsol single point, with a search for lower electronic states, in the DFT code, 2 runs (144 atoms): 141 to 740 s each on 16 vCPUs (AMD EPYC, Intel Xeon).", "PBEsol single point, with a search for lower electronic states, in the DFT code (144 atoms): 15 s on one H200.", "RPBE single point, with a search for lower electronic states, in the DFT code, 2 runs (144 atoms): 162 to 807 s each on 16 vCPUs (AMD EPYC, Intel Xeon).", "RPBE single point, with a search for lower electronic states, in the DFT code (144 atoms): 18 s on one H200.", "r²SCAN relaxation, 6 runs (144 atoms): 11 to 19 s each on one H100.", "r²SCAN single point, with a search for lower electronic states, in the DFT code (144 atoms): 44 s on one H200.", "PBEsol single point, with a search for lower electronic states, in the DFT code, 2 runs (144 atoms): 22 s each on one H100.", "RPBE single point, with a search for lower electronic states, in the DFT code, 2 runs (144 atoms): 27 to 28 s each on one H100."]}